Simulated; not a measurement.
{"formula": "NaAlO2", "space_group": "Pna2_1", "property": "spontaneous polarisation and its reversal", "method": {"name": "r²SCAN, by the Berry phase along a path from a relaxed non-polar structure, at 0 K", "program": "The DFT code, with our own scripts for that structure, the path, the branch and the barrier", "known_error": "In our tests on 22 ferroelectric phases, the polarisation at 0 K was typically 28% from the one measured at finite temperature and usually too high, by half or more in all five with barriers under 5 meV per atom. At worst it was 6.6 times the measured one in SrBi₂Ta₂O₉ and 3.5 times in Sn₂P₂S₆, or 1.9 and 2.3 times other published values, which we took up only after seeing those misses. No measurement tests the barrier or the field."}, "notes": ["The polarisation by this route is the change from the reference, a non-polar structure halfway to the reversed crystal, on the one branch that the Berry phase follows over 7 points of a path from there to the crystal, which are interpolated and not relaxed. It is the charge that this route carries, and one that moves other atoms, or turns whole molecules, can give another size or the opposite sign.", "The reference was relaxed with its symmetry held, and is given with its own axes, origin and order of sites.", "The reference is the top of the path. Another route could be easier.", "The ideal field comes from the path's steepest slope of the energy against the polarisation, with the whole crystal turning over at once. Real crystals switch at far lower fields, by moving the walls between domains, if they don't break down first.", "Of six far references that were found, DFT was given only the two that a learned potential, PET-OMat, chose after relaxing each itself. No value here is the potential's.", "References were sought only in the crystal's primitive cell. An antipolar order that needs a larger cell wasn't tried, and could lie far lower, even below the crystal.", "Beside a near reference, a far one is taken for the top of the polar well only where a firm path with a low barrier leads to it.", "The remaining notes are on the crystal's structure and ground state.", "The gap in r²SCAN is typically 20 to 30% too narrow, by our tests."], "caution": "Some of these results are doubtful; see the notes after them.", "structure": {"cell": {"a": 5.388, "b": 7.007, "c": 5.202}, "sites": [["Na", "4a", 0.0674, 0.1227, 0], ["Al", "4a", 0.0621, 0.6259, 0.0174], ["O", "4a", 0.0333, 0.5785, 0.3487], ["O", "4a", 0.1229, 0.1728, 0.4454]], "relaxed_in": "r²SCAN", "starting_structure": "a calculated one from the Materials Project"}, "values": {"spontaneous_polarisation_μC_per_cm2": null, "switching_barrier_upper_bound_meV_per_atom": 83.1, "polar_well_depth_upper_bound_meV_per_atom": 83.1, "ideal_switching_field_upper_bound_MV_per_cm": 287, "polarisation_by_this_route_μC_per_cm2": 5.9, "its_components_along_the_axes_μC_per_cm2": {"c": -6.0}, "quanta_between_branches_μC_per_cm2": {"c": 42.4}, "shifts_along_the_polarisation_Å": {"Na": 0.11, "Al": 0.02, "O1": -0.4, "O2": 0.4}, "reference_band_gap_eV": 3.55, "reference_energy_above_the_crystal_meV_per_atom": 83.1, "reference_structure": {"space_group": "Pnma", "cell": {"a": 5.326, "b": 5.553, "c": 7.169}, "sites": [["Na", "4c", 0.1357, 0.25, 0.394], ["Al", "4c", 0.0854, 0.25, 0.8698], ["O", "4a", 0, 0, 0], ["O", "4c", 0.4129, 0.25, 0.8393]]}}, "ground_state": {"method": "r²SCAN", "program": "dft", "energy_above_hull_meV_per_atom": 0, "magnetic_order": "none"}, "notes_on_the_results": {"notes": ["The polarisation is given as this route's and not as the crystal's, since the route carries so little charge for its barrier that a field is unlikely to drive it.", "The shifts of the crystal's sites run from the reference to the crystal, and are measured from the mean of the O atoms. The largest shift in any direction is 0.70 Å, of O.", "The path has a gap at every point that was calculated.", "Another reference, in space group Pnma, lies 122 meV per atom above the crystal. Its unrelaxed path's barrier is 130 meV per atom. By that route the polarisation would be 78.9 μC/cm² along +c, since other atoms end in other places, and so more or less charge is carried across the crystal.", "Another reference, in space group Pmma, lies 299 meV per atom above the crystal. Its unrelaxed path's barrier is 299 meV per atom. By that route the polarisation would be 78.9 μC/cm² along +c, since other atoms end in other places, and so more or less charge is carried across the crystal.", "The search went on to far references, which take a large shear, or a shift of over 1.2 Å for some atom or 0.56 Å as a root mean square. Their paths' values are printed only for comparison, since a real crystal may well not switch by so long a route.", "A far one, in space group Pmma, lies 340 meV per atom above the crystal. Its unrelaxed path's barrier is 340 meV per atom, and it carries 5.9 μC/cm².", "A far one, in space group C222_1, lies 61.7 meV per atom above the crystal. Its unrelaxed path's barrier is 384 meV per atom, and it carries 48.4 μC/cm²."]}, "run_times": {"this_property": ["r²SCAN relaxation, 7 runs (16 atoms): from 5 s (48 k-points, 2 steps) to 30 s (54 k-points, 10 steps) on 4 vCPUs, summing to 2.0 min.", "r²SCAN relaxation, 3 runs (16 atoms): from 6 s (54 k-points, 10 steps) to 12 s (36 k-points, 4 steps) on 16 vCPUs, summing to 27 s.", "r²SCAN single point, 4 runs (16 atoms): from 9 s (240 k-points) to 19 s (200 k-points) on 4 vCPUs, summing to 56 s.", "r²SCAN single point with band energies, 5 runs (16 atoms): from 5 s (48 k-points, bands at 80 k-points) to 10 s (36 k-points, bands at 100 k-points) on 16 vCPUs (Intel Xeon), summing to 35 s.", "r²SCAN single point with band energies, 6 runs (16 atoms): from 4 s (48 k-points, bands at 4 k-points) to 9 s (48 k-points, bands at 15 k-points) on 4 vCPUs, summing to 35 s.", "r²SCAN single point with Berry-phase polarisation, 41 runs (16 atoms): from 7 s to 38 s (both of those: 100 k-points) on 4 vCPUs, summing to 9.9 min.", "The learned potential PET-OMat, screening of polarisation-switching paths (16 atoms, 6 paths): 36 s on 4 vCPUs (AMD EPYC).", "Together these used 73 vCPU-minutes."]}}